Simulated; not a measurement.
{"formula": "La5Sn2Si2", "space_group": "Cmce", "property": "orbital make-up of the electronic states", "method": {"name": "r²SCAN, with Löwdin's projections of the states", "program": "our DFT code", "known_error": "In our tests on 61 crystals, our DFT code and VASP agreed within 0.05 eV on a centre and 1 point on a share nine times in ten, but another choice of orbitals often changes a share by 10 to 60% of itself, and typically moves a centre by 0.1 eV, or by 0.3 for an early metal's d and 0.7 for a metal's p."}, "notes": ["Our DFT code projects the states on free atoms' orbitals, made orthogonal by Löwdin's method, and our own script averages over energy, so counts and shares are approximate.", "A shell's centre is the mean energy of the middle 80% of its filled states, over all its element's atoms, and its marks are the means around their 10% and 90% points. Its count includes its share of the bonds, so a formally empty shell has one too.", "Energies are from the Fermi level, and states are counted down to −12 eV, or −17 for La 5d, Sn 5s, Sn 5p and Si 3p. A shell may have gaps between its marks, so its centre is a mean and needn't be a level. Weight in a distant band can pull a mark far out, and the centre too.", "Densities of states are of both spins, and are converged to about 5%, except beside narrow peaks and in dips. Those at the Fermi level are averaged over about 0.1 eV, so beside a steep edge they take in its tail.", "The rest of the states lies in shells that aren't named, such as most elements' outer s, or in no orbital, as between the atoms. Most metals' empty p shells aren't projected on, so their neighbours' counts and shares take in part of that weight.", "The d shell of La is wide enough to take in part of the neighbours' states, so its weight in the filled states and at the Fermi level can be too high.", "The f shell of La is empty in the free atom, so its count is mixed in from other states, and its weight in the filled states and at the Fermi level depends much on the projection.", "These states are calculated without spin–orbit coupling, which would split Sn 5p.", "The remaining notes are on the crystal's structure and ground state.", "r²SCAN can give a metal moments that are too large, or that the real one lacks, and can choose the wrong order."], "caution": "The crystal's structure or ground state is in some doubt; see the notes after the results.", "values": {"filled_shells": {"La 5d": {"electrons_per_atom": 2.0, "centre_eV": -1.8, "lower_mark_eV": -5.8, "upper_mark_eV": -0.5}, "La 4f": {"electrons_per_atom": 0.1, "centre_eV": -1.19, "lower_mark_eV": -3.8, "upper_mark_eV": -0.4}, "Sn 5s": {"electrons_per_atom": 1.4, "centre_eV": -6.84, "lower_mark_eV": -7.2, "upper_mark_eV": -5.9}, "Sn 5p": {"electrons_per_atom": 2.9, "centre_eV": -1.4, "lower_mark_eV": -2.5, "upper_mark_eV": -0.5}, "Si 3p": {"electrons_per_atom": 3.0, "centre_eV": -1.99, "lower_mark_eV": -3.7, "upper_mark_eV": -0.9}}, "states_at_the_fermi_level_per_eV_per_atom": 0.34, "mean_states_per_eV_per_atom_in_ranges_from_the_fermi_level": {"−1.5 to 0 eV": 0.84, "−0.3 to 0 eV": 0.21, "0 to 0.3 eV": 0.92, "0 to 1.5 eV": 0.91}, "shares_at_the_fermi_level_percent": {"La 5d": 76, "Sn 5p": 8, "La 4f": 6, "Si 3p": 4, "the rest": 6}, "states_at_the_fermi_level_per_eV_per_atom_of_its_element": {"La 5d": 0.46, "La 4f": 0.036, "Sn 5s": 0.006, "Sn 5p": 0.12, "Si 3p": 0.065}}, "structure": {"cell": {"a": 16.092, "b": 8.312, "c": 8.344}, "sites": [["La", "4a", 0, 0, 0], ["La", "16g", 0.1325, 0.1777, 0.3249], ["Sn", "8d", 0.2082, 0, 0], ["Si", "8f", 0, 0.1077, 0.6081]], "relaxed_in": "r²SCAN", "starting_structure": "a calculated one from the Alexandria database"}, "ground_state": {"method": "r²SCAN", "program": "our DFT code", "energy_above_hull_meV_per_atom": 37, "magnetic_order": "ferromagnetic", "kind_of_order_is_decided_in_this_method": false}, "notes_on_the_results": {"notes": ["Within 1.5 eV of the Fermi level the density of states, per eV and atom and averaged over about 0.1 eV, is highest (1.57) at the upper end of that range. Within 1.5 eV of the Fermi level it is lowest (0.19) at −0.15 eV.", "The remaining notes are on the crystal's structure and ground state.", "The magnetic order is undecided, since the lowest states are too close to rank with confidence."]}, "run_times": {"this_property": ["Our DFT code, r²SCAN single point with density of states (18 atoms, 5×5×5 k-mesh, 648-point k-mesh for the density of states, spin-polarised): 8.7 min on 16 vCPUs (Intel Xeon)."]}}